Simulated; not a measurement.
{"formula": "Sr2NiRh3", "space_group": "R-3m", "property": "relaxed structure and formation energy", "method": {"name": "r²SCAN", "program": "dft", "known_error": "On magnetic metals in our tests, it missed measured formation enthalpies by 0.08 eV per atom and volumes by 2% on average. Its competing phases and elements may have used one too. Put on one zero, their energies agreed within 0.13 meV per atom in nine of ten, but about one magnetic run in fifty ended in another state."}, "notes": ["A learned potential took the relaxation's first steps, and DFT finished it. No distortion of lower symmetry was looked for, except any that an order of spins or orbitals brings, so the crystal may be unstable against one.", "The hull is built from a list of measured and predicted phases of these elements, in the same method. Most of those were relaxed by a learned potential and then loosely by DFT, which in a few left the potential's cell as it was.", "In our tests the cohesive energies of 22 transition metals missed by 0.4 eV per atom on average, and a compound carries its elements' errors in proportion.", "The states at the Fermi level are averaged over about 0.1 eV.", "The formation energy is relative to fcc Sr (ferromagnetic in r²SCAN, unlike the real metal; the moments lower that metal by about 8 meV per Sr atom), ferromagnetic fcc Ni and fcc Rh.", "Our list of phases has no other structure of this formula, so none was compared."], "caution": "Some of these results are doubtful; see the notes after them.", "structure": {"cell": {"a": 5.444, "c": 12.891}, "sites": [["Sr", "6c", 0, 0, 0.375], ["Ni", "3a", 0, 0, 0], ["Rh", "9d", 0.5, 0, 0.5]], "relaxed_in": "r²SCAN", "before_relaxation": {"source": "a calculated one from the Alexandria database", "space_group": "R-3m", "cell": {"a": 5.494, "c": 13.053}, "sites": [["Sr", "6c", 0, 0, 0.375], ["Ni", "3a", 0, 0, 0], ["Rh", "9d", 0.5, 0, 0.5]]}}, "values": {"formation_energy_eV_per_atom": -0.217, "energy_above_hull_meV_per_atom": 10, "cohesive_energy_eV_per_atom": 4.31, "band_gap_eV": 0.0, "states_at_fermi_level_per_eV_per_atom": 0.84, "unenhanced_sommerfeld_coefficient_mJ_per_K2_per_mol_of_atoms": 1.97, "density_g_per_cm3": 8.17, "volume_Å3_per_atom": 18.38, "magnetic_order": "ferrimagnetic", "kind_of_order_is_decided_in_this_method": true, "net_moment_μB_per_formula_unit": 0.13, "dimensions_of_bonding": 3, "is_polar": false, "nearest_neighbours_Å": {"Ni–Rh": 2.66, "Sr–Rh": 3.11}, "neighbours": {"Sr": "9 Rh (3 at 3.11 and 6 at 3.16 Å), 3 Ni at 3.19 Å and 4 Sr (1 at 3.22 and 3 at 3.32 Å)", "Ni": "6 Rh at 2.66 Å and 6 Sr at 3.19 Å [icosahedron]", "Rh": "2 Ni at 2.66 Å, 4 Rh at 2.72 Å and 6 Sr (2 at 3.11 and 4 at 3.16 Å) [icosahedron]"}, "lowest_mixture_of_other_formulas": [{"formula": "SrRh2", "space_group": "Fd-3m", "share_of_atoms": 0.667, "formation_energy_eV_per_atom": -0.278, "structure_is_from": "the Materials Project"}, {"formula": "Sr2NiRh", "space_group": "R3m", "share_of_atoms": 0.222, "formation_energy_eV_per_atom": -0.188, "structure_is_from": "Alexandria"}, {"formula": "Ni", "share_of_atoms": 0.111}], "energy_above_that_mixture_meV_per_atom": 10}, "notes_on_the_results": {"notes": ["The relaxed crystal is itself among the listed phases, one from Alexandria.", "DFT often gives a metal weak moments that the real one lacks, so this one's may not be real."]}, "run_times": {"relaxation_and_ground_state": ["The learned potential PET-OMat, first guess at the structure, which DFT may not use (6 atoms): 15 s on 4 vCPUs (AMD EPYC).", "r²SCAN single point, 11 runs: from 7 s (6 atoms, 432 k-points, light settings) to 29 s (6 atoms, 1,024 k-points, spin-polarised) on 4 vCPUs, summing to 3.1 min.", "r²SCAN single point, 5 runs (12 atoms, spin-polarised): from 17 s (242 k-points, light settings) to 46 s (512 k-points) on 16 vCPUs (AMD EPYC), summing to 2.7 min.", "r²SCAN relaxation, 4 runs: from 12 s (6 atoms, 1,024 k-points, 5 steps) to 94 s (12 atoms, 512 k-points, spin-polarised, 5 steps) on 16 vCPUs (AMD EPYC), summing to 2.4 min.", "r²SCAN single point with band energies (12 atoms, 512 k-points, bands at 311 k-points, spin-polarised): 81 s on 16 vCPUs (AMD EPYC).", "Together these used 1.9 vCPU-hours."]}}